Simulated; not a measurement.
{"formula": "CdC4N2H4Cl2", "space_group": "C2/m", "property": "one free layer's structure and bands, and the energy to peel it off the crystal", "method": {"name": "r²SCAN+rVV10, with HSE06 for the gap that is marked so", "program": "dft", "known_error": "In our tests its exfoliation energies lay within the wide scatter of measurements for three crystals and 35% under the one measurement for a fourth, the gaps of 11 monolayers were on average a fifth narrower than tunnelling spectra give on a substrate (which itself narrows them), and the ionisation energies of three dichalcogenides were within 0.15 eV of the usual values on a substrate, so that with the narrow gaps their affinities came out 0.4 to 0.6 eV too large, while wide-gap BN's ionisation energy was 1.5 eV too small. Those tests were all without HSE06."}, "notes": ["X lies along the layer's a, and Y along its b.", "The layer's values leave out spin–orbit coupling.", "The shortest contact between the crystal's layers is H–H.", "The layer was relaxed with about 14 Å of vacuum between its images, keeping its symmetry, and wasn't tested for distortions or unstable vibrations. Its cell is converged to about 0.3% by its stress, with any steps made between relaxations in fixed cells.", "The space group and the ground state are the bulk crystal's, as are the sizes of the errors in the later notes, though their warnings about the method hold for the layer too.", "The remaining notes are on the crystal's structure and ground state.", "The gap in r²SCAN+rVV10 is typically 20 to 30% too narrow, by our tests."], "caution": "Some of these results are doubtful; see the notes after them.", "values": {"exfoliation_energy_meV_per_Å2": 20.4, "exfoliation_energy_meV_per_atom": 44, "layer_band_gap_eV": 2.4, "layer_gap_is_direct": false, "layer_least_direct_gap_eV": 2.64, "layer_valence_top_at": "Γ", "layer_conduction_bottom_at": "X", "layer_band_gap_hse06_eV": 3.39, "layer_ionisation_energy_eV": 6.55, "layer_electron_affinity_eV": 4.15, "layer_magnetic_order": "none", "layer_thickness_between_outermost_nuclei_Å": 4.01, "layer_strain_when_freed_percent": {"least": -0.2, "greatest": 0.2}, "layer_spacing_in_the_crystal_Å": 5.84, "shortest_contact_between_layers_Å": 2.59}, "structure": {"free_layer": {"layer_group_in_its_standard_setting": "p2/m11", "cell": {"a": 3.717, "b": 7.542, "gamma": 90.0}, "columns": ["element", "x", "y", "height_Å"], "atoms": [["Cd", 0.0, 0.5, 0.0], ["C", 0.0692, 0.0921, -1.116], ["C", 0.0692, 0.9079, -1.116], ["C", 0.9308, 0.0921, 1.116], ["C", 0.9308, 0.9079, 1.116], ["N", 0.0, 0.1826, 0.0], ["N", 0.0, 0.8174, 0.0], ["H", 0.1259, 0.169, -2.007], ["H", 0.1259, 0.831, -2.007], ["H", 0.8741, 0.169, 2.007], ["H", 0.8741, 0.831, 2.007], ["Cl", 0.5007, 0.5, -1.829], ["Cl", 0.4993, 0.5, 1.829]], "relaxed_in": "r²SCAN+rVV10"}, "bulk_crystal": {"cell": {"a": 11.722, "b": 7.524, "c": 3.725, "beta": 94.37}, "sites": [["Cd", "2a", 0, 0, 0], ["C", "8j", 0.0912, 0.4078, 0.9104], ["N", "4g", 0, 0.3164, 0], ["H", "8j", 0.1647, 0.3332, 0.8348], ["Cl", "4i", 0.1578, 0, 0.537]], "relaxed_in": "r²SCAN+rVV10", "starting_structure": "a measured one from the Crystallography Open Database"}}, "ground_state": {"method": "r²SCAN+rVV10", "program": "dft", "energy_above_hull_meV_per_atom": 196, "magnetic_order": "none"}, "notes_on_the_results": {"notes": ["Where the edges lie is less sure than the gap, since other valleys may come close.", "In HSE06, by the DFT code, at the same positions and without spin–orbit coupling, the layer's gap is 3.39 eV, indirect by 0.27 eV. The crystal's gap in HSE06 is 3.85 eV."]}, "run_times": {"this_property": ["r²SCAN+rVV10 single point, 5 runs (13 atoms): from 10 s to 19 s (both of those: 90 k-points) on 4 vCPUs (AMD EPYC), summing to 68 s.", "r²SCAN+rVV10 relaxation in a fixed cell, 4 runs (13 atoms, 18 k-points, cell with vacuum): from 8 s (5 steps) to 15 s (9 steps) on 16 vCPUs (AMD EPYC), summing to 45 s.", "r²SCAN+rVV10 single point with band energies, 2 runs (13 atoms, 18 k-points, cell with vacuum): 10 s (bands at 56 k-points) and 11 s (bands at 63 k-points) on 16 vCPUs (AMD EPYC).", "HSE06 single point with band energies (13 atoms, 24 k-points, bands at 5 k-points, cell with vacuum): 21 s on 32 vCPUs (AMD EPYC).", "HSE06 single point with band energies (13 atoms, 54 k-points, bands at 4 k-points): 18 s on 16 vCPUs (AMD EPYC).", "Together these used 38 vCPU-minutes."]}}